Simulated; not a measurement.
{"material": "amorphous SiO₂/largely crystalline HfO₂ with an oxide layer of 50% Ge and 50% La", "family": "dipole layers between amorphous silica and largely crystalline hafnia", "design": {"dopant": "Ge", "codopant": "La", "share": 50}, "added_cations_1e14_per_cm2": {"Ge": 3.63, "La": 3.63}, "method": "Learned potentials made this structure. NEP89 quenched the two films, and PET-MAD relaxed them, and then, with every mass set to 25 u, melted the middle of the stack at 5000 K, held it at 3200 K for 4.5 ps, cooled it to 1400 K in 9 ps and then to 100 K, and relaxed it. r²SCAN at 500 eV (PAW, Γ point, dipole correction) then relaxed it for up to 12 steps, towards 0.12 eV/Å. Atoms tagged 0 stayed where the potentials put them, and those tagged 2 moved as one body. The undoped stacks' and crystalline oxides' values were calculated beforehand in the DFT code, with the same PAW files. A threshold shift is the vacuum step of a blank, which is the same stack with a layer of HfO₂, less this stack's.", "check_against_measurements": "This method missed its check: for six elements, differences between mean shifts were 0.32 V off, where 0.25 was allowed and predicting no change gives 0.44. That supports a large change's direction, and not its size. The other quantities are unchecked. No measured shift was compared for Ge.", "limits": "There is no silicon channel, gate metal or fixed charge, and the layer was put at the interface by hand. The potentials have no explicit long-range electrostatics. PET-MAD's energies favour large dipoles more than r²SCAN's do, so it probably exaggerates differences between layers. The slab's free faces can set its gap. The melt's height is fixed by an assumed volume for each oxide, which the added thickness mostly repeats.", "note": "This is one small glass. Its step scatters from glass to glass by 0.6 to 1.2 V, depending on the layer, so only the mean of many is a prediction. A state's shares are as the DFT code divides it among the atoms, and another division would give other shares.", "zero_of_the_shifts": "The blank only adds HfO₂ to HfO₂, which should shift nothing, yet its vacuum step lies 0.26 ± 0.05 V from that of the stack with no layer, for an unknown cause. So the zero of these shifts is unsure by about that much, and those from the blank were mostly more negative than the measured ones.", "threshold_shift_of_all_cells_V": {"mean": -0.325, "standard_error": 0.071, "cells": 128, "mean_from_the_stack_with_no_layer": -0.06}, "r2SCAN": {"vacuum_step_hafnia_less_silica_eV": -1.495, "slab_gap_eV": 3.369, "highest_filled_state_shares": {"Si": 0.04, "O": 0.94, "Hf": 0.0, "Ge": 0.0, "La": 0.01}, "lowest_empty_state_shares": {"Si": 0.0, "O": 0.32, "Hf": 0.21, "Ge": 0.03, "La": 0.44}, "threshold_shift_V": 0.022, "largest_force_left_eV_per_angstrom": 0.084, "dopants": {"Ge": {"effective_coordination_number": 3.8, "oxygen_bond_angstrom": 1.752, "share_of_its_oxygens_on_Si": 0.13, "share_of_its_oxygens_on_Hf": 0.6}, "La": {"effective_coordination_number": 5.09, "oxygen_bond_angstrom": 2.424, "share_of_its_oxygens_on_Si": 0.35, "share_of_its_oxygens_on_Hf": 0.45}}, "Si_O_Si_bridges": 45, "oxygens_on_one_Si": 6, "O_O_bonds": 0}, "structure_from_the_learned_potentials": {"cell_angstrom": [10.5, 10.5, 29.0], "elements": "Si Si O O O O O Si O O Si O O O Si O O O Si O O Si Si O O O O Si O O O O Si O Si O Si O Si O O O O O Si O Si Si Si O O Si Si O O O O O O Si O O O O O Si O Si Si O Si O O O O Hf O Hf Hf Hf O O O O O O Hf Hf Hf O O O Hf Hf Hf O O O O O Hf O O O O Hf Hf O O Hf O Hf O O O Hf Hf O O O Hf Hf O O Hf O Hf Hf O Hf O Hf O O O O O O O O O O O O O Ge Ge O O La O O O La O La O Ge La Ge O O O O O O", "tags": "0001110101000000110010010001101100011110110111111000000001011011000101102221221221121121121221121121222211112222121212121211112221221111111122221111111111111111111111", "positions_angstrom": [[7.484, 8.54, 5.989], [7.099, 0.85, 5.977], [1.597, 6.34, 5.646], [5.397, 10.496, 11.852], [5.296, 4.347, 12.106], [8.138, 10.363, 11.303], [4.735, 9.194, 8.655], [1.692, 8.948, 11.345], [6.748, 2.186, 5.111], [8.699, 7.944, 10.385], [2.865, 2.581, 6.114], [6.34, 3.605, 7.221], [8.898, 7.745, 6.035], [1.711, 3.65, 5.677], [1.023, 4.974, 6.288], [5.766, 0.5, 6.877], [2.71, 5.09, 11.963], [7.92, 4.443, 12.173], [5.43, 6.338, 5.752], [4.28, 2.982, 5.474], [6.742, 2.166, 11.415], [6.027, 9.98, 8.127], [9.657, 0.68, 7.807], [9.867, 2.875, 11.279], [5.428, 6.012, 7.367], [2.886, 7.628, 7.603], [1.308, 4.886, 7.89], [4.135, 5.012, 11.104], [1.313, 6.327, 10.127], [9.919, 5.189, 6.096], [6.505, 0.373, 9.398], [0.022, 5.398, 12.213], [6.574, 5.019, 8.004], [10.076, 2.051, 8.602], [5.82, 3.424, 5.68], [1.565, 2.901, 9.919], [6.767, 0.629, 10.959], [3.641, 1.371, 10.249], [1.448, 6.059, 11.715], [6.456, 7.503, 5.322], [6.796, 9.725, 14.838], [9.937, 4.602, 9.487], [7.07, 8.876, 7.537], [1.63, 7.591, 12.272], [6.58, 3.43, 12.443], [6.607, 4.798, 9.553], [9.534, 4.101, 12.3], [3.762, 0.758, 11.762], [9.232, 9.423, 10.441], [3.097, 2.569, 7.713], [2.08, 8.963, 5.517], [1.762, 10.338, 6.348], [2.645, 7.499, 5.998], [8.332, 1.097, 6.997], [2.472, 10.2, 7.791], [7.482, 9.965, 5.177], [10.321, 6.966, 8.047], [2.445, 8.756, 9.945], [4.007, 6.961, 5.309], [0.453, 5.758, 8.93], [2.647, 10.066, 12.093], [2.395, 1.121, 5.593], [9.426, 10.08, 8.958], [3.905, 3.966, 9.861], [0.201, 0.15, 6.677], [9.241, 6.435, 6.926], [7.943, 5.784, 7.617], [10.473, 3.07, 9.768], [3.154, 8.936, 8.525], [0.195, 9.551, 11.202], [3.068, 2.693, 9.358], [5.884, 4.93, 5.024], [5.577, 4.259, 21.959], [5.579, 7.76, 21.952], [8.104, 0.766, 22.153], [0.053, 7.364, 19.797], [8.101, 7.764, 22.15], [4.32, 0.759, 23.536], [2.449, 9.195, 18.169], [9.57, 4.262, 23.548], [2.85, 7.756, 22.143], [3.573, 7.769, 16.786], [6.647, 6.184, 20.371], [0.33, 0.772, 21.955], [1.89, 4.358, 17.553], [8.445, 2.447, 16.176], [4.322, 4.257, 23.542], [5.261, 9.269, 16.346], [9.999, 1.455, 17.264], [5.61, 2.511, 23.916], [3.539, 10.244, 16.769], [0.326, 4.26, 21.965], [9.57, 7.763, 23.537], [7.807, 6.822, 17.207], [8.763, 4.322, 18.897], [3.171, 2.505, 23.971], [1.224, 9.434, 20.154], [10.17, 2.924, 18.615], [0.362, 9.514, 23.899], [6.826, 9.428, 20.281], [1.738, 9.51, 22.432], [0.328, 7.758, 21.954], [2.854, 0.762, 22.146], [3.171, 9.507, 23.957], [7.254, 3.22, 19.863], [0.505, 0.801, 19.926], [5.748, 4.517, 19.709], [3.413, 2.457, 15.77], [8.42, 6.018, 23.97], [9.574, 0.763, 23.54], [5.581, 0.77, 21.957], [1.734, 2.51, 22.445], [1.643, 6.02, 20.251], [5.61, 9.51, 23.904], [3.866, 8.927, 19.455], [6.986, 6.012, 22.442], [9.08, 9.471, 14.982], [8.102, 4.263, 22.162], [4.72, 6.241, 18.74], [3.172, 6.012, 23.968], [5.488, 7.905, 19.879], [6.989, 9.514, 22.44], [1.645, 2.41, 20.322], [9.381, 5.552, 17.295], [7.698, 9.879, 18.53], [3.978, 3.71, 19.406], [4.319, 7.757, 23.532], [1.734, 6.007, 22.444], [8.423, 9.513, 23.968], [2.114, 4.188, 19.492], [0.36, 6.014, 23.916], [6.986, 2.513, 22.447], [6.273, 0.319, 17.3], [6.596, 2.938, 13.982], [8.956, 10.259, 16.763], [4.624, 6.46, 10.716], [6.484, 7.984, 12.67], [6.359, 8.326, 17.998], [9.169, 0.615, 19.193], [1.09, 7.696, 18.066], [8.422, 2.512, 23.976], [5.61, 6.011, 23.908], [0.362, 2.509, 23.919], [2.85, 4.258, 22.159], [3.65, 1.638, 13.061], [5.79, 9.294, 13.418], [4.631, 6.368, 16.982], [4.346, 9.413, 14.395], [1.908, 5.117, 14.994], [0.575, 6.697, 15.943], [8.723, 7.554, 15.598], [1.173, 0.459, 17.999], [6.962, 4.922, 17.918], [2.409, 0.468, 14.729], [9.732, 3.628, 13.833], [6.929, 6.565, 10.907], [8.84, 8.091, 18.602], [2.761, 4.051, 16.031], [5.91, 2.594, 16.067], [9.344, 2.172, 14.649], [9.464, 5.748, 19.994], [0.504, 9.071, 15.023], [9.008, 0.687, 13.863], [0.413, 1.788, 15.498], [4.424, 4.741, 16.347], [5.993, 6.992, 16.047]]}, "structure_after_r2SCAN": {"cell_angstrom": [10.5, 10.5, 29.0], "elements": "Si Si O O O O O Si O O Si O O O Si O O O Si O O Si Si O O O O Si O O O O Si O Si O Si O Si O O O O O Si O Si Si Si O O Si Si O O O O O O Si O O O O O Si O Si Si O Si O O O O Hf O Hf Hf Hf O O O O O O Hf Hf Hf O O O Hf Hf Hf O O O O O Hf O O O O Hf Hf O O Hf O Hf O O O Hf Hf O O O Hf Hf O O Hf O Hf Hf O Hf O Hf O O O O O O O O O O O O O Ge Ge O O La O O O La O La O Ge La Ge O O O O O O", "tags": "0001110101000000110010010001101100011110110111111000000001011011000101102221221221121121121221121121222211112222121212121211112221221111111122221111111111111111111111", "positions_angstrom": [[7.484, 8.54, 5.989], [7.099, 0.85, 5.977], [1.597, 6.34, 5.646], [5.472, 10.58, 11.8], [5.359, 4.41, 12.057], [8.197, 10.424, 11.296], [4.735, 9.194, 8.655], [1.749, 9.036, 11.355], [6.748, 2.186, 5.111], [8.785, 7.982, 10.455], [2.865, 2.581, 6.114], [6.34, 3.605, 7.221], [8.898, 7.745, 6.035], [1.711, 3.65, 5.677], [1.023, 4.974, 6.288], [5.766, 0.5, 6.877], [2.774, 5.154, 11.938], [7.98, 4.541, 12.039], [5.43, 6.338, 5.752], [4.28, 2.982, 5.474], [6.818, 2.239, 11.343], [6.027, 9.98, 8.127], [9.657, 0.68, 7.807], [9.945, 2.933, 11.307], [5.428, 6.012, 7.367], [2.886, 7.628, 7.603], [1.308, 4.886, 7.89], [4.183, 5.052, 11.06], [1.405, 6.365, 10.07], [9.919, 5.189, 6.096], [6.556, 0.371, 9.374], [0.08, 5.529, 12.11], [6.574, 5.019, 8.004], [10.076, 2.051, 8.602], [5.82, 3.424, 5.68], [1.596, 2.879, 9.917], [6.835, 0.695, 10.918], [3.712, 1.383, 10.171], [1.534, 6.138, 11.662], [6.456, 7.503, 5.322], [6.973, 9.898, 14.69], [9.98, 4.615, 9.501], [7.07, 8.876, 7.537], [1.699, 7.662, 12.252], [6.667, 3.519, 12.355], [6.609, 4.805, 9.551], [9.595, 4.244, 12.218], [3.846, 0.823, 11.693], [9.297, 9.468, 10.459], [3.097, 2.569, 7.713], [2.08, 8.963, 5.517], [1.762, 10.338, 6.348], [2.645, 7.499, 5.998], [8.332, 1.097, 6.997], [2.472, 10.2, 7.791], [7.482, 9.965, 5.177], [10.321, 6.966, 8.047], [2.46, 8.79, 9.948], [4.007, 6.961, 5.309], [0.482, 5.777, 8.931], [2.736, 10.145, 12.067], [2.395, 1.121, 5.593], [9.453, 10.076, 8.956], [3.92, 3.989, 9.843], [0.201, 0.15, 6.677], [9.241, 6.435, 6.926], [7.943, 5.784, 7.617], [10.509, 3.073, 9.767], [3.154, 8.936, 8.525], [0.25, 9.646, 11.229], [3.096, 2.71, 9.342], [5.884, 4.93, 5.024], [5.871, 4.757, 21.836], [5.873, 8.258, 21.829], [8.399, 1.264, 22.03], [0.3, 7.762, 19.689], [8.396, 8.262, 22.027], [4.614, 1.257, 23.413], [2.695, 9.611, 18.139], [9.864, 4.76, 23.425], [3.144, 8.254, 22.02], [3.77, 8.1, 16.727], [6.97, 6.649, 20.254], [0.624, 1.27, 21.832], [2.177, 4.793, 17.537], [8.633, 2.781, 16.179], [4.616, 4.755, 23.419], [5.466, 9.587, 16.262], [10.229, 1.7, 17.131], [5.904, 3.009, 23.793], [3.768, 10.589, 16.684], [0.62, 4.758, 21.842], [9.865, 8.26, 23.414], [8.053, 7.159, 17.062], [9.106, 4.641, 18.658], [3.465, 3.003, 23.848], [1.565, 9.964, 20.058], [10.432, 3.143, 18.518], [0.656, 10.012, 23.776], [7.106, 9.873, 20.156], [2.033, 10.008, 22.309], [0.622, 8.256, 21.831], [3.148, 1.26, 22.023], [3.466, 10.005, 23.834], [7.612, 3.643, 19.767], [0.774, 1.325, 19.793], [6.116, 4.951, 19.605], [3.58, 2.807, 15.715], [8.715, 6.515, 23.847], [9.868, 1.261, 23.417], [5.875, 1.268, 21.834], [2.029, 3.008, 22.322], [1.965, 6.527, 20.156], [5.904, 10.008, 23.781], [4.172, 9.344, 19.351], [7.281, 6.51, 22.318], [9.256, 9.773, 14.8], [8.396, 4.761, 22.039], [5.004, 6.634, 18.664], [3.466, 6.51, 23.845], [5.788, 8.333, 19.767], [7.283, 10.012, 22.317], [1.944, 2.918, 20.201], [9.638, 5.88, 17.078], [7.961, 10.222, 18.385], [4.353, 4.123, 19.328], [4.613, 8.255, 23.408], [2.028, 6.505, 22.321], [8.717, 10.011, 23.845], [2.52, 4.683, 19.459], [0.655, 6.512, 23.793], [7.28, 3.011, 22.324], [6.505, 0.668, 17.15], [6.757, 3.079, 13.909], [9.168, 10.54, 16.599], [4.647, 6.503, 10.642], [6.47, 8.038, 12.613], [6.633, 8.688, 17.872], [9.454, 0.889, 19.064], [1.307, 8.141, 17.98], [8.717, 3.01, 23.852], [5.904, 6.509, 23.785], [0.656, 3.007, 23.796], [3.145, 4.756, 22.036], [3.74, 1.786, 12.93], [5.893, 9.399, 13.359], [4.845, 6.716, 16.907], [4.491, 9.657, 14.356], [2.078, 5.426, 14.923], [0.84, 7.1, 15.824], [8.96, 7.873, 15.452], [1.444, 0.851, 17.862], [7.241, 5.289, 17.797], [2.574, 0.766, 14.682], [9.754, 3.936, 13.796], [6.951, 6.623, 10.867], [9.076, 8.412, 18.483], [2.966, 4.408, 15.977], [6.089, 2.9, 16.048], [9.418, 2.472, 14.593], [9.835, 6.058, 19.753], [0.694, 9.442, 14.826], [9.038, 1.023, 13.773], [0.542, 2.057, 15.327], [4.629, 5.097, 16.268], [6.199, 7.333, 15.96]]}, "run_times": ["melt and quench of 2 cells with the learned potential PET-MAD, 64 runs (166 atoms): 2,904 to 7,029 s each on 4 vCPUs (AMD EPYC, Intel Xeon).", "r²SCAN relaxation, 128 runs (166 atoms): 100 to 1,535 s each on 16 vCPUs (AMD EPYC, Intel Xeon).", "HSE06 single point, 4 runs (166 atoms): 404 to 807 s each on 16 vCPUs (AMD EPYC, Intel Xeon)."]}